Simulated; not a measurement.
{"formula": "Ba3Ce2UAs6", "space_group": "C2/m", "property": "magnetic ground state among collinear orders", "method": {"name": "r²SCAN+rVV10", "program": "dft", "known_error": "On compounds of Ce, Yb and the actinides in our tests, it told rightly whether a magnet has a net moment or is an antiferromagnet in 29 of 41, and gave moments to 30 of 43 that have no magnetic order. Its competing phases and elements may have used any of our builds. Put on one zero, their energies agreed within 0.13 meV per atom in nine of ten, but about one magnetic run in fifty ended in another state."}, "notes": ["The moments are spins alone, and a site's is that within a sphere whose radius is about 0.4 of its atom's shortest bond.", "A label such as As1 counts that element's sites, in the structure's order.", "The values with spin–orbit coupling rest on a further run, with no atom moved and the spins started along c. All the others leave it out. A small change in Ce's spin doesn't show that the coupling matters little.", "r²SCAN leaves the 4f electron of trivalent Ce at the Fermi level, which can make an insulator a metal. A partly filled 4f shell has several states in r²SCAN, and a calculation can end in one that is up to 0.1 eV per atom above the lowest.", "A partly filled 5f shell has several states in r²SCAN, and a calculation can end in one that is up to 0.1 eV per atom above the lowest, with another gap and another ranking of the magnetic orders. In our tests, r²SCAN's volumes for metals with moments on uranium ran from 4% too small to 7% too large.", "The moments on uranium are the spins alone, without the orbital moment, which opposes the spin and is usually as large or larger. The real moments on uranium, and their order, may be quite different, and in many such metals they vanish.", "r²SCAN+rVV10 can give a metal moments that are too large, or that the real one lacks, and can choose the wrong order.", "The moment on Ce is the spin alone, without the orbital moment, which opposes the spin and is usually larger."], "caution": "Some of these results are doubtful; see the notes after them.", "structure": {"cell": {"a": 7.567, "b": 13.104, "c": 7.837, "beta": 108.77}, "sites": [["Ba", "2a", 0, 0, 0], ["Ba", "4g", 0, 0.3307, 0], ["Ce", "4h", 0, 0.1662, 0.5], ["U", "2d", 0, 0.5, 0.5], ["As", "4i", 0.2492, 0, 0.7074], ["As", "8j", 0.2288, 0.3397, 0.706]], "relaxed_in": "r²SCAN+rVV10", "starting_structure": "a calculated one from the Alexandria database"}, "values": {"magnetic_order": "antiferromagnetic", "kind_of_order_is_decided_in_this_method": true, "net_moment_μB_per_formula_unit": 0.0, "site_moments_μB": {"Ce": [0.66, -0.66], "U": [1.66, -1.66], "As1": [0.03, -0.03], "As2": [0.03, -0.03]}, "with_spin_orbit": {"sizes_of_spin_moments_μB": {"Ce": 0.63, "U": 1.48}}, "without_it_on_the_same_k_points": {"sizes_of_spin_moments_μB": {"Ce": 0.65, "U": {"from": 1.52, "to": 1.66}}}, "list_of_orders": [{"order": "the ground state's order (spins opposed in none of the Ce–Ce pairs at 4.36 Å, none at 4.37 Å, all of the Ce–U pairs at 4.37 Å and none at 7.84 Å)", "energy_meV_per_magnetic_atom": -14.2}, {"order": "Ce opposed to U (spins opposed in none of the Ce–Ce pairs at 4.36 Å, none at 4.37 Å, all of the Ce–U pairs at 4.37 Å and all at 7.84 Å)", "energy_meV_per_magnetic_atom": -13.3}, {"order": "spins opposed in none of the Ce–Ce pairs at 4.36 Å, all at 4.37 Å, 2/3 of the Ce–U pairs at 4.37 Å and none at 7.84 Å", "energy_meV_per_magnetic_atom": -9.4}, {"order": "spins opposed in all of the Ce–Ce pairs at 4.36 Å, half at 4.37 Å, 2/3 of the Ce–U pairs at 4.37 Å and half at 7.84 Å", "energy_meV_per_magnetic_atom": -8.5}, {"order": "parallel spins", "energy_meV_per_magnetic_atom": 0}]}, "ground_state": {"method": "r²SCAN+rVV10", "program": "dft", "energy_above_hull_meV_per_atom": 1}, "notes_on_the_results": {"notes": ["By their coarse meshes of k-points, the list's energies can be several meV off.", "U spins are parallel out to 7.57 Å, and opposed in all of the U–U pairs at 7.84 Å and in all at 8.97 Å. Ce spins are parallel out to 7.57 Å, and opposed in all of the Ce–Ce pairs at 7.84 Å and in none at 8.73 Å.", "This is the lowest state found from 12 collinear starts. The list's distances and energies, per Ce or U atom, are from rougher runs with fewer k-points, on the structure relaxed from parallel spins. With the full k-points, and relaxed only where that promised a gain, this state lies 14.3 meV per Ce or U atom below parallel spins. Relaxing this order promised next to no gain, so its structure is the one to which the parallel start relaxed. The list leaves out further states, from −8.8 up.", "The ground state's Fermi level lies less than 0.1 eV above a gap of about 0.4 eV, with 2 electrons between them for every 24 atoms, and less than 0.1 eV below a gap of about 0.4 eV, with 2 holes between them for every 24 atoms. DFT can miss strong correlation in the 5f bands of uranium, so the real states at the Fermi level may be quite different."]}}